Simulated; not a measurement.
{"title": "The resistivity that dilute C adds to CoSi2", "method": "Plane-wave PAW DFT in our DFT code, at 570 eV with a Fermi–Dirac smearing of 0.1 eV. In a small cell of 81 sites, r²SCAN relaxed each defect from one or more shaken starts with no symmetry, and the lowest end was searched for lower electronic and magnetic states in each functional but LAK, which is run without spin, and only where r²SCAN finds no moment. A moment that gains under 0.01 eV is dropped. That form, and up to two within 0.2 eV of it, were then relaxed with their symmetry held in a large cell of 192 sites at the crystal's own lattice, which chose between them. The resistivity is that of a lone defect in the infinite metal, to all orders in the large cell's self-consistent potential (on 3×3×3 k-points), and is averaged over its equivalent sites and orientations. One at.% is one defect for each 100 of the crystal's atoms. Between the sites, a separate search in that small cell began from the host's own relaxed interstitials, with the guest in the place of a neighbouring host atom. Up to five of its lowest new ends were further starts, and were ranked in the large cell too. One is taken if it's lower by about 0.02 eV or more. One more start, which was ranked likewise, was a form that a learned potential proposed. PBEsol, RPBE and LAK take the same structure, scaled to their own volume of the crystal. It's the cold, dilute limit, with no phonons, clusters or Kondo effect, and with no spin–orbit coupling unless that is named.", "our tests": "In our r²SCAN tests on about ten symmetric defects in six good metals, a denser mesh or a smearing of 0.04 eV changed the resistivity by at most 2%, and a cell of half the size by at most 4% (or 5% for one very weak scatterer). On 28 impurities' places, about twice as many fresh starts of the same kinds found nothing lower by more than about 0.01 eV, but other kinds of start often did. The functionals' spread is no bound on the error. Every guest between the sites also had a separate search, which began with it in a host atom's place. That found a lower form for about one in twelve, all in compounds, and their records give that form or tell of it. About half of all the guests between the sites also had a wider search in VASP, which led to a form lower than ours for about 4% of them, so some of the rest probably have one too. Where H, B, C, N, O, F, P, S, Cl or Ar stands for a host atom, it was also searched from farther off that site. That found a lower form or pair at about one site in five, as their records say. Other guests had that search only in a few roomy hosts. About 600 of the searched sites also had a wider search in VASP, which led to a still lower form or pair at about 4% of them, so some of the rest probably have one too.", "lab check": "This method passed its lab check on elemental metals. The main method differed from the measured residual resistivities of 67 solutes and vacancies, in 12 elemental metals, by 30% on average, where our limit for passing is 35%. The 6 vacancies were off by a factor of 1.6 on average (5 too high), and the 12 solutes in cobalt by a factor of 1.6 on average (11 too low). The worst was a magnetic solute, too low by a factor of 4.9 in r²SCAN, but within a quarter in three other functionals. The main method differed from 6 less certain values, among them Ru's only two, by a factor of 2.3 on average. We found no measurement for Rh, Ir or a compound.", "host": {"formula": "CoSi2", "structure": "fluorite", "space group": "Fm-3m (225)", "a, b and c in r²SCAN, Å": [5.316, 5.316, 5.316]}, "defects": [{"defect": "C as an extra atom that has pushed Co off its site", "the added resistivity in the dilute limit, in µΩ·cm per at.%, as a mean over directions": {"r²SCAN": 20.6, "PBEsol": 20.4, "RPBE": 20.8, "LAK": 21.1}, "the methods' range, as % of their mean": 3, "that resistivity from the small cell, in r²SCAN": {"relaxed": 20.6}, "the relaxed defect, in r²SCAN": {"nearest atoms' distances from it, Å (and those of their sites in the perfect crystal)": ["4 Si at 1.99 (2.01)"], "largest move of a host atom, Å": 2.61, "its distance from the nearest site, which is Co's, Å": 0.62, "host atoms that moved over 1 Å": ["Co by 2.61 Å, to 2.27 Å from the nearest site, which is Si's"], "swelling of the crystal at a fixed number of sites, Å³, from the stress": 2.1, "Bader charge, e": -2.5, "host atoms' median Bader charges, e": {"Co": -1.16, "Si": 0.58}}, "search": {"starts": 7, "of which ended in this form": 2, "next lowest ends, in r²SCAN": [{"eV higher, in the large cell": 0.06, "nearest atoms": {"Co": 1, "Si": 4}, "shortest distance, Å": 2.07}, {"eV higher, in the large cell": 0.43, "nearest atoms": {"Si": 2, "Co": 2}, "shortest distance, Å": 1.75}, {"eV higher, in the small cell": 1.06, "nearest atoms": {"Si": 1, "Co": 3}, "shortest distance, Å": 1.74}]}, "doubts": ["Some of these results are doubtful; see the notes after them."], "notes_on_the_results": {"doubts": ["A host atom has moved 2.61 Å from its site, so the method is less reliable for it.", "In r²SCAN it lies 0.3 eV above two separate defects, C on the Co site and an extra Co atom, so it's probably only metastable against parting into those."]}}, {"defect": "C on the Co site", "the added resistivity in the dilute limit, in µΩ·cm per at.%, as a mean over directions": {"r²SCAN": 11.4, "PBEsol": 11.3, "RPBE": 11.5, "LAK": 11.5}, "the methods' range, as % of their mean": 2, "that resistivity from the small cell, in r²SCAN": {"relaxed": 11.1, "with the host's atoms left on their sites": 11.5}, "the relaxed defect, in r²SCAN": {"nearest atoms' distances from it, Å (and those of their sites in the perfect crystal)": ["4 Si at 2.29 (2.30)", "4 Si at 2.30 (2.30)"], "largest move of a host atom, Å": 0.07, "swelling of the crystal at a fixed number of sites, Å³, from the stress": -5.3, "Bader charge, e": -1.98, "host atoms' median Bader charges, e": {"Co": -1.15, "Si": 0.58}}, "search": {"starts": 6, "of which ended in this form": 6}}, {"defect": "C on the Si site", "the added resistivity in the dilute limit, in µΩ·cm per at.%, as a mean over directions": {"r²SCAN": 21.9, "PBEsol": 21.7, "RPBE": 22.2, "LAK": 22.1}, "the methods' range, as % of their mean": 2, "that resistivity from the small cell, in r²SCAN": {"relaxed": 23.1, "with the host's atoms left on their sites": 7.05}, "the relaxed defect, in r²SCAN": {"nearest atoms' distances from it, Å (and those of their sites in the perfect crystal)": ["1 Co at 1.90 (1.79)", "3 Co at 1.96 (2.52)"], "largest move of a host atom, Å": 0.6, "distance from the site's middle, Å": 0.51, "swelling of the crystal at a fixed number of sites, Å³, from the stress": -6.9, "Bader charge, e": -0.94, "host atoms' median Bader charges, e": {"Co": -1.15, "Si": 0.58}}, "search": {"starts": 6, "of which ended in this form": 4, "next lowest ends, in r²SCAN": [{"eV higher, in the large cell": 0.07, "nearest atoms": {"Co": 4}, "shortest distance, Å": 1.87}]}, "doubts": ["Some of these results are doubtful; see the notes after them."], "notes_on_the_results": {"doubts": ["Its r²SCAN energy of formation is about 0.3 eV lower than in the small cell, and so may not have converged."]}}], "where it sits": {"about": "Each place's energy over the lowest one's, in eV, with any host atom that it replaces returned to the crystal. Vibrations are left out, and this doesn't say how much dissolves. The energies depend on the host's chemical potentials, and are given at the two outer bounds, where one of its own point defects costs nothing. A compound that forms a second phase first can stop an eV or more short of either. A functional is left out if those defects lack it, or if in it they would form by themselves. A place that is lowest at both bounds is lowest at any composition, and otherwise these don't settle it.", "at the bound that is rich in Co": {"as an extra atom that has pushed Co off its site": {"r²SCAN": 0.34, "PBEsol": 0.37, "RPBE": 0.25}, "on the Co site": {"r²SCAN": 0.0, "PBEsol": 0.0, "RPBE": 0.0}, "on the Si site": {"r²SCAN": 0.6, "PBEsol": 0.69, "RPBE": 0.32}}, "at the bound that is rich in Si": {"as an extra atom that has pushed Co off its site": {"r²SCAN": 1.28, "PBEsol": 1.23, "RPBE": 1.15}, "on the Co site": {"r²SCAN": 0.0, "PBEsol": 0.0, "RPBE": 0.0}, "on the Si site": {"r²SCAN": 2.0, "PBEsol": 1.97, "RPBE": 1.68}}, "halfway between those": {"as an extra atom that has pushed Co off its site": {"r²SCAN": 0.81, "PBEsol": 0.8, "RPBE": 0.7}, "on the Co site": {"r²SCAN": 0.0, "PBEsol": 0.0, "RPBE": 0.0}, "on the Si site": {"r²SCAN": 1.3, "PBEsol": 1.33, "RPBE": 1.0}}}, "series": ["The resistivity of C between the sites in conductors for wiring", "The resistivity of foreign atoms between the sites of CoSi2", "The resistivity of C in place of an atom in conductors for wiring", "The resistivity of foreign atoms on the Co site of CoSi2", "The resistivity of foreign atoms on the Si site of CoSi2"], "structures, in r²SCAN": {"crystal": {"primitive vectors, Å": [[0.0, 2.658, 2.658], [2.658, 0.0, 2.658], [2.658, 2.658, 0.0]], "atoms, Å": ["Co 0 0 0", "Si 1.329 1.329 1.329", "Si 3.987 3.987 3.987"], "supercell, in primitive vectors": [[4, 0, 0], [0, 4, 0], [0, 0, 4]]}, "C as an extra atom that has pushed Co off its site": {"place in the crystal, Å": [2.658, 2.658, -0.622], "nearest atoms, from there": ["C 0 0 0", "Si -1.302 1.302 -0.763", "Si 1.302 -1.302 -0.763", "Si -1.302 -1.302 -0.763", "Si 1.302 1.302 -0.763", "Si -1.419 -1.419 1.997", "Si 1.419 1.419 1.997", "Si -1.419 1.419 1.997", "Si 1.419 -1.419 1.997", "Co 0 0 3.23", "Co -2.655 0 -2.036", "Co 0 2.655 -2.036", "Co 0 -2.655 -2.036", "Co 2.655 0 -2.036", "Co -2.596 -2.596 0.593", "Co 2.596 2.596 0.593", "Co -2.596 2.596 0.593", "Co 2.596 -2.596 0.593", "Si 1.33 -1.33 -3.386", "Si -1.33 1.33 -3.386", "Si -1.33 -1.33 -3.386", "Si 1.33 1.33 -3.386", "Co 0 -2.579 3.277", "Co 2.579 0 3.277", "Co -2.579 0 3.277", "Co 0 2.579 3.277"]}, "C on the Co site": {"place in the crystal, Å": [0.0, 0.0, 0.0], "nearest atoms, from there": ["C 0.003 0 0", "Si 1.326 1.326 1.326", "Si 1.326 -1.326 -1.326", "Si 1.326 -1.326 1.326", "Si 1.326 1.326 -1.326", "Si -1.327 -1.327 1.327", "Si -1.327 1.327 -1.327", "Si -1.327 1.327 1.327", "Si -1.327 -1.327 -1.327", "Co 2.607 2.607 0", "Co -2.607 -2.607 0", "Co 2.607 0 2.607", "Co 0 -2.607 2.607", "Co -2.607 0 -2.607", "Co 0 2.607 -2.607", "Co 0 2.607 2.607", "Co -2.607 0 2.607", "Co -2.607 2.607 0", "Co 0 -2.607 -2.607", "Co 2.607 0 -2.607", "Co 2.607 -2.607 0"]}, "C on the Si site": {"place in the crystal, Å": [1.329, 1.329, 1.329], "nearest atoms, from there": ["C 0.295 0.295 -0.295", "Co -1.015 -1.015 -0.926", "Co 0.926 -1.015 1.015", "Co -1.015 0.926 1.015", "Co 1.39 1.39 -1.39", "Si 0.053 2.654 -0.053", "Si 2.654 0.053 -0.053", "Si 0.053 0.053 -2.654", "Si -0.019 -0.019 2.809", "Si -2.809 -0.019 0.019", "Si -0.019 -2.809 0.019", "Si 2.59 0.003 2.588", "Si -2.588 0.003 -2.59", "Si 0.003 2.59 2.588", "Si -2.588 2.59 -0.003", "Si 0.003 -2.588 -2.59", "Si 2.59 -2.588 -0.003", "Si -2.634 -2.634 0.02", "Si -0.02 -2.634 2.634", "Si -2.634 -0.02 2.634", "Si 2.699 2.699 -0.032", "Si 0.032 2.699 -2.699", "Si 2.699 0.032 -2.699"]}}, "run_times": ["r²SCAN relaxation of the perfect crystal in our DFT code (3 atoms): 4 s on 8 vCPUs (AMD EPYC).", "r²SCAN relaxations from several starts, without symmetry, in our DFT code, 6 runs (81 to 82 atoms): 363 to 2,043 s each on 16 vCPUs (AMD EPYC, Intel Xeon).", "r²SCAN relaxation in our DFT code, 7 runs (192 to 193 atoms): 150 to 731 s each on 16 vCPUs (AMD EPYC, Intel Xeon, Intel Xeon 6975P-C).", "r²SCAN search for lower electronic states in our DFT code, 3 runs (81 to 82 atoms): 226 to 463 s each on 16 vCPUs (AMD EPYC).", "PBEsol stresses of the perfect crystal, for its volume, in our DFT code (3 atoms): 7 s on 8 vCPUs (AMD EPYC).", "PBEsol search for lower electronic states in our DFT code, 3 runs (81 to 82 atoms): 102 to 235 s each on 16 vCPUs (AMD EPYC).", "RPBE stresses of the perfect crystal, for its volume, in our DFT code (3 atoms): 8 s on 8 vCPUs (AMD EPYC).", "RPBE search for lower electronic states in our DFT code, 3 runs (81 to 82 atoms): 150 to 238 s each on 16 vCPUs (AMD EPYC).", "r²SCAN residual resistivity in our DFT code, 8 runs (81 to 193 atoms): 54 to 304 s each on 16 vCPUs (AMD EPYC).", "PBEsol residual resistivity in our DFT code, 3 runs (192 to 193 atoms): 202 to 281 s each on 16 vCPUs (AMD EPYC, Intel Xeon 6975P-C).", "RPBE residual resistivity in our DFT code, 3 runs (192 to 193 atoms): 146 to 220 s each on 16 vCPUs (AMD EPYC).", "LAK stresses of the perfect crystal, for its volume, in our DFT code (3 atoms): 12 s on 8 vCPUs (AMD EPYC).", "LAK residual resistivity in our DFT code, 3 runs (192 to 193 atoms): 201 to 303 s each on 16 vCPUs (AMD EPYC).", "r²SCAN single point on the perfect supercell in our DFT code, 2 runs (81 to 192 atoms): 10 to 12 s each on 16 vCPUs (AMD EPYC).", "PBEsol single point on the perfect supercell in our DFT code (192 atoms): 10 s on 16 vCPUs (AMD EPYC).", "RPBE single point on the perfect supercell in our DFT code (192 atoms): 10 s on 16 vCPUs (AMD EPYC).", "r²SCAN stresses of the perfect crystal, for its volume, in our DFT code (3 atoms): 13 s on 8 vCPUs (AMD EPYC)."]}